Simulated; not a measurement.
{"formula": "CaSiO3", "space_group": "C2/c", "property": "relaxed structure and formation energy", "method": {"name": "r²SCAN", "program": "dft", "known_error": "On oxides and halides in our tests, it missed measured formation enthalpies by 0.07 eV per atom and volumes by 1% on average. Its competing phases and elements may have used one too. Put on one zero, their energies agreed within 0.13 meV per atom in nine of ten, but about one magnetic run in fifty ended in another state."}, "notes": ["A learned potential took the relaxation's first steps, and DFT finished it. No distortion of lower symmetry was looked for, except any that an order of spins or orbitals brings, so the crystal may be unstable against one.", "The hull is built from a list of measured and predicted phases of these elements, in the same method. Most of those were relaxed by a learned potential and then loosely by DFT, which in a few left the potential's cell as it was.", "A label such as Ca1 counts that element's sites, in the structure's order.", "The formation energy is relative to fcc Ca, diamond Si and O₂ molecules.", "A real form can lie above another if it is made at high pressure or temperature. DFT can also misrank two forms, as r²SCAN puts rutile above anatase, and hcp Co above bcc.", "The gap in r²SCAN is typically 20 to 30% too narrow, by our tests."], "values": {"formation_energy_eV_per_atom": -3.26, "energy_above_hull_meV_per_atom": 17, "cohesive_energy_eV_per_atom": 6.31, "band_gap_eV": 5.45, "gap_is_direct": false, "least_direct_gap_eV": 5.49, "density_g_per_cm3": 2.92, "volume_Å3_per_atom": 13.2, "magnetic_order": "none", "dimensions_of_bonding": 3, "is_polar": false, "nearest_neighbours_Å": {"Si–O": 1.59, "Ca–O": 2.27}, "neighbours": {"Ca1 and Ca2": "8 O (2 at 2.27 to 2.30 and 6 at 2.56 to 2.65 Å, the nearest two 82 to 180° apart)", "Si1 and Si2": "4 O at 1.59 to 1.67 Å [SiO₄ tetrahedron, angles 105 to 128°]", "O1 and O3": "2 Si at 1.66 to 1.67 Å (134° apart) and 2 Ca at 2.56 to 2.59 Å", "O2, O4 and O5": "1 Si at 1.59 to 1.60 Å and 3 Ca (1 at 2.27 to 2.30 and 2 at 2.58 to 2.65 Å)"}, "shortest_distances_of_other_pairs_Å": {"Si–Si": 3.07, "Ca–Si": 3.21, "Ca–Ca": 3.85}, "lowest_mixture_of_other_formulas": [{"formula": "Ca3Si2O7", "space_group": "Ima2", "share_of_atoms": 0.8, "formation_energy_eV_per_atom": -3.306, "structure_is_from": "the Materials Project"}, {"formula": "SiO2", "space_group": "P3_221", "share_of_atoms": 0.2, "formation_energy_eV_per_atom": -3.021, "structure_is_from": "the Materials Project"}], "energy_above_that_mixture_meV_per_atom": -11}, "measured": ["Measured at an unlisted temperature: a = 11.832 Å, b = 6.862 Å, c = 10.530 Å and β = 111.25° (Yang and Prewitt, American Mineralogist 84, 1902, 1999; COD 9002250). The relaxed volume is 0.6% smaller. In the measured cell, the relaxed fractional coordinates put every atom within 0.02 Å of its measured place.", "The measured enthalpy of formation is −3.375 eV per atom, at room temperature, taken here to be of the form with space group C2/c (quoted by Friedrich et al., arXiv:1811.08952, 2018).", "The measured melting point is 1813 K (quoted by Kracek, Geological Survey Bulletin 1144-D, 1963).", "A measured enthalpy of formation is usually for about 298 K, and from the elements in their standard states. It includes zero-point motion and the heat that the compound and its elements take up from 0 K, which a calculated formation energy leaves out.", "Measured: density 2.905 g/cm³ (α, pseudowollastonite).", "Measured: density 2.91 g/cm³ (pseudowollastonite).", "Measured: formation enthalpy -389.2 kcal/mol, or -3.375 eV/atom (pseudowollastonite, 298 K).", "Measured: formation enthalpy -1580.1 kJ/mol (α-wollastonite, 298 K).", "Measured: volume 13.27 Å³/atom (diffraction)."], "structure": {"cell": {"a": 11.806, "b": 6.846, "c": 10.513, "beta": 111.26}, "sites": [["Ca", "4c", 0.25, 0.25, 0], ["Ca", "8f", 0.0869, 0.2407, 0.499], ["Si", "4e", 0, 0.8407, 0.25], ["Si", "8f", 0.1281, 0.4528, 0.2447], ["O", "4e", 0, 0.3581, 0.25], ["O", "8f", 0.0499, 0.0558, 0.8948], ["O", "8f", 0.1116, 0.3061, 0.7477], ["O", "8f", 0.1277, 0.4043, 0.096], ["O", "8f", 0.2293, 0.3989, 0.3876]], "relaxed_in": "r²SCAN", "before_relaxation": {"source": "a measured one from the Crystallography Open Database", "space_group": "C2/c", "cell": {"a": 11.832, "b": 6.862, "c": 10.53, "beta": 111.25}, "sites": [["Ca", "4c", 0.25, 0.25, 0], ["Ca", "8f", 0.087, 0.2403, 0.4989], ["Si", "4e", 0, 0.84, 0.25], ["Si", "8f", 0.1278, 0.453, 0.2445], ["O", "4e", 0, 0.3592, 0.25], ["O", "8f", 0.0497, 0.0564, 0.8939], ["O", "8f", 0.1109, 0.3071, 0.7478], ["O", "8f", 0.1275, 0.4045, 0.0965], ["O", "8f", 0.229, 0.3991, 0.3863]]}}, "notes_on_the_results": {"notes": ["Through its 8 O, each Ca shares edges with 6 Ca and 4 Si, and corners with 2 Ca and 2 Si. Through its 4 O, each Si shares edges with 4 Ca, and corners with 2 Ca and 2 Si (Si–O–Si 134°).", "The crystal lies 17 meV per atom above another structure of this formula, a measured one (COD 9005777) in space group P-1. That structure has a formation energy of −3.277 eV per atom and 13.2 Å³ per atom, and is listed with 30 atoms in its primitive cell. On its own mesh of k-points, that structure's gap is 5.6 eV in r²SCAN.", "The relaxed crystal is itself among the listed phases, one from the Materials Project, and the Materials Project or the COD lists a sample in its space group.", "No moments survive from a start with parallel spins.", "The band gap is indirect, from a point near k = (0.12, 0, 0.27) to Γ. At their nearest, the two edges' k-points lie 0.21 Å⁻¹ apart. The least direct gap lies at Γ. Here k is in the reciprocal axes of the conventional cell."]}, "run_times": {"relaxation_and_ground_state": ["The learned potential PET-MAD, first guess at the structure, which DFT may not use (30 atoms): 18 s on 4 vCPUs (AMD EPYC).", "r²SCAN single point, 2 runs (30 atoms): 24 s (24 k-points, spin-polarised) and 32 s (96 k-points) on 4 vCPUs.", "r²SCAN relaxation (30 atoms, 24 k-points, 5 steps): 33 s on 4 vCPUs (Intel Xeon Platinum 8375C).", "r²SCAN single point with band energies (30 atoms, 24 k-points, bands at 62 k-points): 11 s on 16 vCPUs (Intel Xeon).", "r²SCAN single point with band energies, 2 runs (30 atoms, 24 k-points): 13 s (bands at 16 k-points) and 17 s (bands at 11 k-points) on 4 vCPUs (Intel Xeon).", "Together these used 12 vCPU-minutes."]}}